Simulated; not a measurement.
{"formula": "CuNi3O6", "space_group": "Cmmm", "property": "magnetic ground state among collinear orders", "method": {"name": "r²SCAN+U (U = 2.4 eV on Ni)", "program": "dft", "known_error": "On oxides and halides with a U in our tests, it told rightly whether a magnet has a net moment or is an antiferromagnet in 158 of 184, missed measured ordered moments by 0.3 μB on average, and gave an order to 10 of 11 that really have none. Its competing phases and elements may have used one too. Put on one zero, their energies agreed within 0.13 meV per atom in nine of ten, but about one magnetic run in fifty ended in another state."}, "notes": ["The moments are spins alone, and a site's is that within a sphere whose radius is about 0.4 of its atom's shortest bond.", "A label such as Ni1 counts that element's sites, in the structure's order.", "The polarisation is averaged over about 0.1 eV.", "r²SCAN binds monovalent Cu in oxides too weakly against divalent Cu and the metal, by about 0.1 eV for each Cu atom in our test against measurement. So it makes Cu₂O unstable against CuO and Cu, though the real one is stable."], "caution": "Some of these results are doubtful; see the notes after them.", "structure": {"cell": {"a": 7.229, "b": 9.322, "c": 2.81}, "sites": [["Cu", "2a", 0, 0, 0], ["Ni", "2b", 0.5, 0, 0], ["Ni", "4f", 0.25, 0.25, 0.5], ["O", "4j", 0, 0.1349, 0.5], ["O", "8p", 0.1837, 0.3695, 0]], "relaxed_in": "r²SCAN+U (U = 2.4 eV on Ni)", "starting_structure": "a calculated one from the Open Quantum Materials Database"}, "values": {"magnetic_order": "ferrimagnetic", "kind_of_order_is_decided_in_this_method": true, "net_moment_μB_per_formula_unit": 1.0, "magnetisation_T": 0.12, "site_moments_μB": {"Cu": 0.08, "Ni1": -0.42, "Ni2": 0.93, "O2": -0.15}, "spin_polarisation_at_fermi_level_percent": 98, "whole_band_gap_of_the_insulating_spin_eV": 0.34, "list_of_orders": [{"order": "the ground state's order (spins opposed in none of the Ni1–Ni1 pairs at 2.80 Å, all of the Ni1–Ni2 pairs at 3.27 Å and none of the Ni2–Ni2 pairs at 4.66 Å)", "energy_meV_per_magnetic_atom": -7.7}, {"order": "parallel spins", "energy_meV_per_magnetic_atom": 0}, {"order": "spins opposed in none of the Ni1–Ni1 pairs at 2.80 Å, half of the Ni1–Ni2 pairs at 3.27 Å and all of the Ni2–Ni2 pairs at 4.66 Å", "energy_meV_per_magnetic_atom": 0.9}]}, "ground_state": {"method": "r²SCAN+U", "program": "dft", "energy_above_hull_meV_per_atom": 146}, "notes_on_the_results": {"notes": ["By their coarse meshes of k-points, the list's energies can be several meV off.", "This is the lowest state found from 12 collinear starts. The list's distances and energies, per magnetic atom, are from rougher runs with fewer k-points, on the structure relaxed from parallel spins. With the two compared states relaxed and with the full k-points, this state lies 10.4 meV per magnetic atom below parallel spins. The list leaves out further states, from +4.4 up. The atoms that count as magnetic here are 2/3 of the Ni.", "The electrons with a U may settle in several states, and this is the lowest that a search found in this cell.", "It is a half-metal, with its gap in the minority spin.", "The crystal comes out as a metal with its U, which suits insulators: a U favours moments, and an order of charges or orbitals that would open a gap can be missed."]}}